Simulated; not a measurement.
{"formula": "Ni2Pt3Cu4", "space_group": "C2/m", "property": "orbital make-up of the electronic states", "method": {"name": "r²SCAN, with Löwdin's projections of the states", "program": "our DFT code", "known_error": "In our tests on 61 crystals, our DFT code and VASP agreed within 0.05 eV on a centre and 1 point on a share nine times in ten, but another choice of orbitals often changes a share by 10 to 60% of itself, and typically moves a centre by 0.1 eV, or by 0.3 for an early metal's d and 0.7 for a metal's p."}, "notes": ["Our DFT code projects the states on free atoms' orbitals, made orthogonal by Löwdin's method, and our own script averages over energy, so counts and shares are approximate.", "A shell's centre is the mean energy of the middle 80% of its filled states, over all its element's atoms, and its marks are the means around their 10% and 90% points. Its count includes its share of the bonds, so a formally empty shell has one too.", "Energies are from the Fermi level, and states are counted down to −12 eV. A shell may have gaps between its marks, so its centre is a mean and needn't be a level. Weight in a distant band can pull a mark far out, and the centre too.", "Densities of states are of both spins, and are converged to about 5%, except beside narrow peaks and in dips. Those at the Fermi level are averaged over about 0.1 eV, so beside a steep edge they take in its tail.", "The rest of the states lies in shells that aren't named, such as most elements' outer s, or in no orbital, as between the atoms. Most metals' empty p shells aren't projected on, so their neighbours' counts and shares take in part of that weight.", "These states are calculated without spin–orbit coupling, which would split Pt 5d.", "The remaining notes are on the crystal's structure and ground state.", "r²SCAN can give a metal moments that are too large, or that the real one lacks, and can choose the wrong order."], "values": {"filled_shells": {"Ni 3d": {"electrons_per_atom": 8.8, "centre_eV": -1.93, "lower_mark_eV": -4.1, "upper_mark_eV": -0.5}, "Pt 5d": {"electrons_per_atom": 9.2, "centre_eV": -3.38, "lower_mark_eV": -5.6, "upper_mark_eV": -0.7}, "Cu 3d": {"electrons_per_atom": 9.8, "centre_eV": -2.57, "lower_mark_eV": -4.4, "upper_mark_eV": -1.1}}, "states_at_the_fermi_level_per_eV_per_atom": 0.61, "mean_states_per_eV_per_atom_in_ranges_from_the_fermi_level": {"−1.5 to 0 eV": 1.58, "−0.3 to 0 eV": 0.74, "0 to 0.3 eV": 0.62, "0 to 1.5 eV": 0.4}, "shares_at_the_fermi_level_percent": {"Ni 3d": 41, "Pt 5d": 27, "Cu 3d": 13, "the rest": 18}, "states_at_the_fermi_level_per_eV_per_atom_of_its_element": {"Ni 3d": 1.12, "Pt 5d": 0.5, "Cu 3d": 0.18}}, "structure": {"cell": {"a": 13.249, "b": 2.685, "c": 7.061, "beta": 114.26}, "sites": [["Ni", "4i", 0.3288, 0, 0.9949], ["Pt", "2a", 0, 0, 0], ["Pt", "4i", 0.1456, 0, 0.6715], ["Cu", "4i", 0.187, 0, 0.3349], ["Cu", "4i", 0.4745, 0, 0.6659]], "relaxed_in": "r²SCAN", "starting_structure": "a calculated one from the Alexandria database"}, "ground_state": {"method": "r²SCAN", "program": "our DFT code", "energy_above_hull_meV_per_atom": 48, "magnetic_order": "ferromagnetic"}, "notes_on_the_results": {"notes": ["Within 1.5 eV of the Fermi level the density of states, per eV and atom and averaged over about 0.1 eV, is highest (2.03) at −0.85 eV. Within 1.5 eV of the Fermi level it is lowest (0.25) at the upper end of that range."]}, "run_times": {"this_property": ["Our DFT code, r²SCAN single point with density of states (9 atoms, 1,014 k-points, 6,250-point k-mesh for the density of states, spin-polarised): 4.2 min on 16 vCPUs (AMD EPYC)."]}}